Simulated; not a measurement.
{"formula": "C7H9N3O4", "space_group": "P-1", "property": "refractive index and optical absorption", "method": {"name": "r²SCAN+rVV10 by independent particles, moved to HSE06's gap, without excitons, local fields, phonons or spin–orbit coupling", "program": "dft", "known_error": "In our tests on three crystals of molecules or rare-gas atoms the refractive index was 6 to 9% too high, partly because their relaxed cells are denser than the measured ones."}, "notes": ["Local fields, which are strong in a molecule or a molecular ion, would lower the index most along its bonds, and can halve the birefringence, though they hardly changed a carbonate's.", "The onsets rest on HSE06's gap, which is too narrow in such crystals, and leave out excitons, which lower a real edge and so take back much of that error, or reverse it. In our two tests, that gap lay 0.3 and 0.4 eV above the measured edge of absorption.", "Coordinates of k are in the reciprocal axes of the conventional cell.", "The remaining notes are on the crystal's structure and ground state.", "In a crystal of molecules, the gap in r²SCAN+rVV10 was typically 35 to 45% narrower than by G₀W₀ in our tests."], "values": {"refractive_index_at_long_wavelengths": 1.85, "electronic_permittivity": 3.49, "refractive_index_at_589_nm": 1.97, "refractive_index_at_589_nm_by_polarisation": {"at 24° from a": 1.53, "at 27° from b": 1.91, "at 17° from c": 2.47}, "birefringence_at_long_wavelengths": 0.678, "birefringence_at_589_nm": 0.945, "abbe_number": 6.6, "onset_of_direct_absorption_at_1_per_μm_eV": 3.02, "onset_above_band_gap_eV": 0.17, "onset_of_direct_absorption_at_10_per_μm_eV": 3.03, "direct_absorption_at_589_nm_per_μm": 0, "efficiency_of_an_ideal_solar_cell_0.5_μm_thick_by_direct_absorption_percent": 4.1}, "structure": {"cell": {"a": 3.55, "b": 10.038, "c": 11.602, "alpha": 98.87, "beta": 93.16, "gamma": 98.3}, "sites": [["C", "2i", 0.0061, 0.236, 0.4605], ["C", "2i", 0.089, 0.9269, 0.716], ["C", "2i", 0.1118, 0.1697, 0.2249], ["C", "2i", 0.1395, 0.8948, 0.5991], ["C", "2i", 0.1969, 0.3345, 0.4024], ["C", "2i", 0.2504, 0.3019, 0.2856], ["C", "2i", 0.3399, 0.6893, 0.0636], ["H", "2i", 0.2064, 0.0266, 0.7645], ["H", "2i", 0.1847, 0.8253, 0.1953], ["H", "2i", 0.1622, 0.5987, 0.2024], ["H", "2i", 0.2913, 0.9698, 0.5541], ["H", "2i", 0.3235, 0.2095, 0.0812], ["H", "2i", 0.2972, 0.4363, 0.4489], ["H", "2i", 0.241, 0.8848, 0.063], ["H", "2i", 0.3577, 0.4958, 0.0917], ["H", "2i", 0.4066, 0.3766, 0.241], ["O", "2i", 0.0989, 0.3834, 0.636], ["O", "2i", 0.1658, 0.1313, 0.1132], ["O", "2i", 0.2413, 0.8158, 0.3703], ["O", "2i", 0.4589, 0.6707, 0.9627], ["N", "2i", 0.0473, 0.73, 0.4183], ["N", "2i", 0.2745, 0.8136, 0.1137], ["N", "2i", 0.2842, 0.5874, 0.1254]], "relaxed_in": "r²SCAN+rVV10", "starting_structure": "a measured one from the Crystallography Open Database"}, "ground_state": {"method": "r²SCAN+rVV10", "program": "dft", "energy_above_hull_meV_per_atom": 275, "magnetic_order": "none"}, "notes_on_the_results": {"notes": ["Every transition is moved up by 0.70 eV, which makes the least direct gap 3.02 eV, as in HSE06. The band gap in HSE06 is 2.84 eV, and without phonons nothing is absorbed between the two.", "The transition across r²SCAN+rVV10's least direct gap, at the zone-boundary point k = (0, 0, 0.5), is allowed: its Kane energy 2|p|²/m is 1.07 eV, as a mean over polarisations.", "Some polarisation reaches 1 per μm at 3.02 eV, and each has done so by 3.80 eV. But they don't all reach it at once until 3.99 eV.", "Up to 10 eV, the mean ε₂, smoothed by 0.1 eV, has 5 peaks, of which the lowest in energy and the most prominent are 5.6 at 3.3 eV, 3.2 at 5.4 eV, 2.8 at 6.2 eV and 2.3 at 7.4 eV.", "The mean indices, the absorption, its onsets and the efficiency are from n and k averaged over the three principal polarisations, whose permittivities are the eigenvalues of the complex tensor. The electronic permittivity is the mean of those eigenvalues in the static limit, and so needn't be the mean index squared.", "Sunlight (AM1.5G) offers 2.8 mA/cm² above the band gap of 2.84 eV, of which a film 500 nm thick on a mirror, with no reflection at its front, absorbs 1.8 by direct transitions. With only the radiative loss of a perfect absorber with that gap, a film's efficiency would be 4.1%.", "The remaining notes are on the crystal's structure and ground state.", "Its volume ends 9% smaller than in the measured structure from which it began. The calculation leaves out thermal and zero-point expansion."]}, "run_times": {"this_property": ["HSE06 single point with band energies (46 atoms, 24 k-points, bands at 4 k-points): 34 s on 16 vCPUs (AMD EPYC).", "r²SCAN+rVV10 single point with independent-particle optics (46 atoms, 48 k-points, 180 bands, k·p interpolation between the k-points): 30 s on 16 vCPUs (AMD EPYC).", "r²SCAN+rVV10 single point with independent-particle optics (46 atoms, 48 k-points, 1 k-point for the optics, 59 empty bands): 23 s on 16 vCPUs (AMD EPYC).", "Together these used 23 vCPU-minutes."]}}